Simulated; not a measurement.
{"material": "amorphous Hf₀.₆La₀.₄O₁.₈ on 4H-SiC", "family": "amorphous insulators on GaN and silicon carbide", "design": {"channel": "4H-SiC", "host": "Hf", "guest": "La", "share": 0.4, "nitrogen": 0}, "what": "band alignment of amorphous Hf₀.₆La₀.₄O₁.₈ on 4H-SiC(0001)", "method": "The line-up is the mean of 10 stacks in r²SCAN, and the insulator's edges are the median of 6 vibrating cells in dielectric-dependent PBE0. All were quenched with the learned potential PET-MAD. The channel's edges are HSE06's, with spin–orbit coupling. The code is our DFT code, but for the channel's lattice and spin–orbit shift and the permittivity, which are VASP's. The interfaces are abrupt, with no interlayer. A stack has a gap if r²SCAN gives it over 0.3 eV at its one k-point. The others are averaged in, and the barriers are unsound if they are the majority. The optical permittivity is from r²SCAN in VASP.", "check_against_measurements": {"summary": "Barriers for holes were compared with 18 photoemission values from three groups, mostly of simple oxides on GaN. A change of insulator within one group's values was 0.63 eV off, against 1.03 eV for predicting no change, but among the metal oxides alone it was hardly better than predicting no change. Barriers for electrons failed the same check (1.6 eV off, no better than no change), and oxynitrides, the interface's own dipole and the other properties are unchecked.", "properties": {"barrier for holes": {"bar": "missed, with an error in a change of 0.63 eV, where 0.5 was allowed and predicting no change gives 1.03", "least_change_taken_as_resolved": "0.65 eV"}}, "failed": {"barrier for electrons": "an error in a change of 1.63 eV, against a bar of 0.50 and 1.60 for predicting no change"}}, "known_limit": "Against 12 measured cases on GaN and SiC, ten of this method's conduction edges were within about 0.8 eV, as often high as low. MgO's was about 3 eV too low, and that of an oxide of Al and Ti 1.5 eV too high. So a change in the barrier for electrons between insulators was no better than predicting none.", "caveats": ["By our own rule, a cell is partly crystallised if its cations' strongest Bragg peak is over half a perfect crystal's. Glassy ones have 0.15 to 0.4 of it, and some lie between.", "The hybrid's gaps of these glasses can miss those of real films by about 2 eV either way. Silica's is 9.9 eV against a measured 8.9 (Afanas'ev and Stesmans, 2000), and MgO's barriers on GaN are 2.3 eV for holes and 0.1 for electrons, against a measured 1.2 and 2.8 (Supardan and colleagues, 2019)."], "against_photoemission": "This very pair wasn't compared. In the check's HfO₂ on 4H-SiC, the insulator's conduction edge over the channel's valence edge is 0.23 eV above one group's measured value, and the barrier for holes is 0.57 eV above one group's measured value. This design may miss by another amount.", "percent_of_stacks_with_a_gap": 100.0, "channel_gap_ev": 3.137, "values": {"electron_barrier_ev": 0.264, "hole_barrier_ev": 2.432, "insulator_gap_ev": 5.833, "density_g_cm3": 7.774, "optical_permittivity": 4.109}, "standard_errors_of_sampling": {"electron_barrier_ev": 0.103, "hole_barrier_ev": 0.103, "insulator_gap_ev": 0.103, "density_g_cm3": 0.041, "optical_permittivity": 0.019}, "partly_crystallised_but_counted_with_the_rest": {"stacks": "0 of 10", "cells_of_the_glass": "0 of 6"}, "definitions": "The barrier for holes is the channel's valence edge less the insulator's, and that for electrons is the insulator's conduction edge less the channel's. By our own rule, the glass's valence edge passes over one filled level for every 20 anions, which in oxides usually puts it 0.2 to 0.7 eV under the highest, and with nitrogen can put it further. Its conduction edge passes over up to as many empty levels that are spread over fewer than ten atoms.", "run_times": ["r²SCAN and HSE06 on the channel's crystal in our DFT code (8 atoms): 8 s on 16 vCPUs (Intel Xeon).", "melt, quench and vibrations of the glass with PET-MAD, 6 runs (98 atoms): 1,473 to 1,861 s each on 4 vCPUs (AMD EPYC).", "r²SCAN relaxation of the glass in our DFT code, 6 runs (98 atoms): 194 to 507 s each on 16 vCPUs (AMD EPYC, Intel Xeon).", "levels of the glass in our DFT code, once with HSE06 and twice with dielectric-dependent PBE0, 6 runs (98 atoms): 481 to 1,260 s each on 16 vCPUs (AMD EPYC, Intel Xeon).", "melt and quench of the insulator on the channel with PET-MAD, 10 runs (264 atoms): 728 to 1,392 s each on 16 vCPUs (AMD EPYC, Intel Xeon).", "r²SCAN relaxation of the stack in our DFT code, 10 runs (360 atoms): 222 to 858 s each on 16 vCPUs (AMD EPYC, Intel Xeon)."]}